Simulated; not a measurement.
{"formula": "TiPd9Bi2", "space_group": "P4/mmm", "property": "relaxed structure and formation energy", "method": {"name": "r²SCAN", "program": "dft", "known_error": "On alloys and other crystals with few anions or none in our tests, it missed measured formation enthalpies by 0.05 eV per atom and volumes by 1.5% on average. Its competing phases and elements may have used any of our builds. Put on one zero, their energies agreed within 0.13 meV per atom in nine of ten, but about one magnetic run in fifty ended in another state."}, "notes": ["A learned potential took the relaxation's first steps, and DFT finished it. No distortion of lower symmetry was looked for, except any that an order of spins or orbitals brings, so the crystal may be unstable against one.", "The hull is built from a list of measured and predicted phases of these elements, in the same method. Most of those were relaxed by a learned potential and then loosely by DFT, which in a few left the potential's cell as it was.", "In our tests the cohesive energies of 22 transition metals missed by 0.4 eV per atom on average, and a compound carries its elements' errors in proportion.", "Without spin–orbit coupling, which lowers free atoms of Tl, Pb, Bi and Po, the cohesive energy is too high.", "The states at the Fermi level are averaged over about 0.1 eV.", "A label such as Pd1 counts that element's sites, in the structure's order.", "The formation energy is relative to ω-Ti (lower in r²SCAN than its usual form), fcc Pd (ferromagnetic in r²SCAN, unlike the real metal; the moments lower that metal by about 10 meV per Pd atom) and rhombohedral Bi.", "Our list of phases has no other structure of this formula, so none was compared."], "structure": {"cell": {"a": 4.029, "c": 12.147}, "sites": [["Ti", "1a", 0, 0, 0], ["Pd", "1c", 0.5, 0.5, 0], ["Pd", "2e", 0, 0.5, 0.5], ["Pd", "2h", 0.5, 0.5, 0.3258], ["Pd", "4i", 0, 0.5, 0.1506], ["Bi", "2g", 0, 0, 0.3286]], "relaxed_in": "r²SCAN", "before_relaxation": {"source": "a calculated one from the Alexandria database", "space_group": "P4/mmm", "cell": {"a": 4.064, "c": 12.259}, "sites": [["Ti", "1a", 0, 0, 0], ["Pd", "1c", 0.5, 0.5, 0], ["Pd", "2e", 0, 0.5, 0.5], ["Pd", "2h", 0.5, 0.5, 0.3258], ["Pd", "4i", 0, 0.5, 0.1507], ["Bi", "2g", 0, 0, 0.3283]]}}, "values": {"formation_energy_eV_per_atom": -0.355, "energy_above_hull_meV_per_atom": 27, "cohesive_energy_eV_per_atom": 4.2, "band_gap_eV": 0.0, "states_at_fermi_level_per_eV_per_atom": 0.68, "unenhanced_sommerfeld_coefficient_mJ_per_K2_per_mol_of_atoms": 1.6, "density_g_per_cm3": 11.99, "volume_Å3_per_atom": 16.43, "magnetic_order": "none", "formation_energy_with_spin_orbit_eV_per_atom": -0.323, "band_gap_with_spin_orbit_eV": 0.0, "states_at_fermi_level_with_spin_orbit_per_eV_per_atom": 0.6, "dimensions_of_bonding": 3, "is_polar": false, "nearest_neighbours_Å": {"Pd–Pd": 2.72, "Ti–Pd": 2.72, "Pd–Bi": 2.85}, "neighbours": {"Ti": "12 Pd (8 at 2.72 and 4 at 2.85 Å) [cuboctahedron]", "Pd1": "8 Pd at 2.72 Å and 4 Ti at 2.85 Å [cuboctahedron]", "Pd2": "8 Pd (4 at 2.85 and 4 at 2.92 Å) and 4 Bi at 2.90 Å [cuboctahedron]", "Pd3": "4 Bi at 2.85 Å and 8 Pd (4 at 2.92 and 4 at 2.93 Å) [cuboctahedron]", "Pd4": "2 Ti at 2.72 Å, 8 Pd (2 at 2.72, 4 at 2.85 and 2 at 2.93 Å) and 2 Bi at 2.95 Å [cuboctahedron]", "Bi": "12 Pd (4 at 2.85, 4 at 2.90 and 4 at 2.95 Å) [cuboctahedron]"}, "shortest_distances_of_other_pairs_Å": {"Ti–Bi": 3.99}, "lowest_mixture_of_other_formulas": [{"formula": "Pd5Bi2", "space_group": "C2/m", "share_of_atoms": 0.583, "formation_energy_eV_per_atom": -0.256, "structure_is_from": "the Materials Project"}, {"formula": "TiPd5", "space_group": "Cmmm", "share_of_atoms": 0.25, "formation_energy_eV_per_atom": -0.491, "structure_is_by_analogy": true}, {"formula": "TiPd3", "space_group": "P6_3/mmc", "share_of_atoms": 0.167, "formation_energy_eV_per_atom": -0.658, "structure_is_from": "the Materials Project"}], "energy_above_that_mixture_meV_per_atom": 27}, "notes_on_the_results": {"notes": ["The values with spin–orbit coupling rest on a further run, with no atom moved. All the others leave it out. In our tests on four compounds of Pb, formation energies lay 0.12 eV per atom below measured enthalpies on average without the coupling, and 0.03 below with it. The coupling's change in the states at the Fermi level is only rough, above all near a band's edge, since its tetrahedra aren't corrected for the bands' curvature.", "No lower state came from starting with parallel or opposed spins."]}, "run_times": {"relaxation_and_ground_state": ["The learned potential PET-MAD, first guess at the structure, which DFT may not use (12 atoms): 12 s on 4 vCPUs (Intel Xeon).", "r²SCAN single point, 15 runs (12 atoms): from 15 s (144 k-points, light settings) to 67 s (144 k-points, spin-polarised, light settings) on 4 vCPUs (Intel Xeon), summing to 8.1 min.", "r²SCAN single point, 3 runs (24 atoms, 72 k-points, spin-polarised, light settings): 11 to 33 s each on 16 vCPUs (Intel Xeon), summing to 67 s.", "r²SCAN relaxation (12 atoms, 243 k-points, 6 steps): 14 s on 16 vCPUs (Intel Xeon).", "r²SCAN single point with band energies (12 atoms, 256 k-points, bands at 115 k-points): 21 s on 16 vCPUs (Intel Xeon).", "r²SCAN single point with density of states (12 atoms, 147 k-points, 1,176-point k-mesh for the density of states): 14 s on 16 vCPUs (Intel Xeon).", "r²SCAN+SOC single point with density of states (12 atoms, 147 k-points, 1,176-point k-mesh for the density of states): 75 s on 16 vCPUs (Intel Xeon).", "Together these used 84 vCPU-minutes."]}}